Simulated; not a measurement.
{"subject": "A step of wet etching: the Mo–O bond of MoO₂(OH)–OMoO₂OH, attacked in water by HF₂⁻, with 4 further water molecules", "context": "The cluster is a free molecule that stands for one site of MoO₃, as on the metal in an oxidising bath, with no lattice to hold it. A metal starts with at most four neighbours here, fewer than it has in many solids, and so may react far more easily than its film. Its levels include its uptake of water, which is taken to be fast, so they aren't like for like with a nonmetal's. It can take up only the case's own few waters, which it shares with any second metal, so it may still have too few. The etchant is met in buffered and dilute HF. Clusters and etchants are crossed systematically, so this needn't be a workable etch, and one step's rate isn't a film's etch rate.", "cluster_smiles": "[O]=[Mo](=[O])([OH])[O:2][Mo:1](=[O])(=[O])[OH]", "etchant_smiles": "[F-:3].F", "numbered_atoms": "1 is the centre, 2 leaves it, and 3 or an atom like it attacks. Protons on N, O, S and halogens are free to move, so the names are of the starting forms.", "total_charge": -1, "method": {"search": "A learned potential (OrbMol-v2), with a correction for the solvent that we fitted to DFT, searched at random for the complexes, intermediates and saddles, with protons passing directly or by way of the other molecules. It kept only paths on which the named etchant breaks the named bond, though a water may bind the centre too, and which leave the cluster's other bonds whole. So an attack by another of the molecules, on another bond or on a capping group may be faster. It also left out structures with a further bridge to a metal, which can be much lower. Most of that search ran on a quicker network that we taught to copy the potential, which then refined the lowest. A second search tried more of the waters on each metal, and other ways of sharing them and their protons, at the minima and saddles of the likelier paths, and a third did so again at those that then seemed to decide the barrier. DFT converged those that seemed clearly lower, and ωB97M-V chose among them. B3LYP-D4 binds each of a metal's ligands about 10 kJ/mol more weakly than ωB97M-V. That, and its liking for H₃O⁺, were then allowed for in choosing those forms, the paths and the side wells. All structures are closed shells, so no path by way of radicals, or of the solid's own electrons and holes, was searched.", "structures_and_vibrations": "B3LYP-D4 in PySCF, in a C-PCM continuum of water with SMD's radii (but at least 2 Å for metals), then converged the lowest candidates, followed each saddle downhill to both its ends by relaxations in short steps, and gave the vibrations, by differences of its forces. Its basis is def2-SVP on H to F, and def2-TZVP on heavier atoms without the main groups' f functions, with diffuse functions on N, chalcogens and halogens. Every structure, vibration and energy here is from DFT or beyond. ", "energies": "Final energies are single points by PySCF, in the def2-TZVPD basis with density fitting, in SMD's continuum of water at 25 °C, with SMD18's radii for Br and I and at least 2 Å for each metal. Elements past Kr have def2's scalar-relativistic core potentials, and there is no other relativity, no spin–orbit coupling and no counterpoise correction. The second continuum is C-PCM, with 1.2 times the van der Waals radii (1.32 Å for H, and at least 2.4 Å for metals) and no surface tensions. The values in a vacuum are on the same structures. There most ions with two or more negative charges don't bind their last electrons, which only the basis holds in. CCSD(T) is a composite estimate of its basis limit in a vacuum, with ωB97M-V's solvation energy added: Hartree–Fock in quadruple zeta, MP2's correlation extrapolated from triple and quadruple zeta (both by PySCF), and Psi4's DLPNO-CCSD(T) less its local MP2 in triple zeta, with its normal cut-offs, but for a tight one on pairs and looser ones on triples. The bases are jun-cc-pV(n+d)Z for H, B to F and Al to Cl, cc-pwCVnZ for the d block, and aug-cc-pwCVnZ less its highest diffuse shell for the heavier p block, with core potentials from Cu on. The d block's outer cores and the heavier p block's d shells are correlated, and other cores are frozen. On 14 small reactions of ours, the local approximation was 0.014 eV (0.6% of their mean size) from canonical CCSD(T) on average, and at most 0.04 eV (3%), and bound every complex a little too weakly.", "charges_and_bond_orders": "Charges, Wiberg's bond orders (both in intrinsic atomic orbitals) and frontier levels are ωB97M-V's in SMD. Atoms are numbered by their lines in that point's own structure, and angles are in degrees.", "free_energies": "A free energy adds to each method's energy the zero-point and thermal terms of a rigid rotor and harmonic oscillator, with Grimme's free-rotor entropy for soft modes, at 1 mol/L. Each state is the lowest arrangement that was found for it, with no symmetry number or entropy of conformers, so values are for one bond. Changes of conformer and of hydrogen bonds, the moves of protons away from an intermediate's centre or within the reactants' and products' complexes, and a metal's uptake of water are all taken to be fast.", "barriers_and_rates": "The barrier is the largest rise in free energy along the path, from the separate reactants, their complex, or any intermediate that is reached before that rise's top. B3LYP-D4, with estimated thermal terms, judges which minima off the path are so reached. But where such a minimum seemed deep enough to raise the barrier, and its way in lay within about 30 kJ/mol of that top, ωB97M-V at 25 °C settles it for all methods. Every method's barrier is along the path that is lowest by ωB97M-V, which needn't be its own lowest. Rates are Eyring's, with no tunnelling or recrossing. The continuum is that of pure water at 25 °C at every temperature, which is a rough stand-in for a hot or concentrated bath, and its own entropy is counted in the energy. Bringing molecules together costs a gas's entropy here, so a barrier from the separate reactants probably grows too fast with temperature, by roughly 15 kJ/mol in 100 K, and these rates give no reliable activation energy."}, "known_errors": "These calculations missed their check against measurements, in every method. On 31 measured rates of molecules in water, ωB97M-V's barriers are 13 kJ/mol (17%) off on average, which is over a hundredfold in rate. It orders 49 of 53 clearly different pairs of molecules' rates rightly, but its differences are about as far off as the measured ones are large. Against 19 etch rates of Si, Ge and their compounds, each taken as one site's barrier, it's 27 kJ/mol (30%) off, and orders only 16 of 21 clear pairs rightly, so it doesn't predict selectivities. Its 22 activation energies are 30 kJ/mol (51%) too low on average. No molecule tested an oxidation, fluoride's attack on Si, or any bond of Si or Ge but Si–O, and nothing tested HfO₂, ZrO₂, a low-k film or any III–V compound but AlN. For metals, ωB97M-V's barriers are 15 kJ/mol (29%) too low on average for eight exchanges on dissolved Al and Ga. Against nine etch rates of metals' oxides they are 44 (54%) too low, and order only 8 of 14 clear pairs rightly. In our own tests, three new searches in place of the one, with an earlier and less thorough way of following them up, moved 102 barriers by 4 kJ/mol (6%) on average, 13 of them by over 10, and by at most 26. Converging and vibrating the structures again in a triple-zeta basis on every atom moved 21 smaller cases' barriers by 1.2 kJ/mol (1.4%) on average, and by at most 4. The forces leave out the grid's response. Adding it, on a finer grid, moved 34 structures' free energies by 0.3 kJ/mol on average (0.4% of a typical barrier), and by at most 3.", "separate_reactants": {"about": "The zero of every level is the cluster alone at 1 mol/L, and the etchant together with its waters at 1 mol/L, each in the continuum. Its metal has taken up no more water there, so the other levels include any that it then binds. The etchant's waters are arranged as in a further search, for forms with fewer hydrogen bonds, whose softer vibrations lower the free energy. ", "cluster": {"centre": "Mo6", "centre's_charge": 1.97, "centre's_neighbours": [{"atoms": "Mo6–O5", "group": "O(Mo), which leaves", "length_ang": 1.88, "bond_order": 0.76, "charge": -0.8, "hydrogen_bonds_accepted": 0}, {"atoms": "Mo6–O7", "group": "O", "length_ang": 1.697, "bond_order": 1.72, "charge": -0.62, "hydrogen_bonds_accepted": 0, "angle_from_the_leaving_atom": 110}, {"atoms": "Mo6–O8", "group": "O", "length_ang": 1.695, "bond_order": 1.73, "charge": -0.61, "hydrogen_bonds_accepted": 0, "angle_from_the_leaving_atom": 108}, {"atoms": "Mo6–O9", "group": "OH", "length_ang": 1.867, "bond_order": 0.87, "charge": -0.77, "hydrogen_bonds_accepted": 0, "angle_from_the_leaving_atom": 111}], "highest_filled_eV": -11.493, "lowest_empty_eV": -0.696, "imaginary_modes_counted_as_real_per_cm": ["28i"]}, "etchant_with_its_waters": {"molecules": "HF₂⁻ + 4 H₂O", "highest_filled_eV": -11.241, "imaginary_modes_counted_as_real_per_cm": ["29i", "7i"]}}, "mechanism": "binding first: the metal takes a new group, beside its waters or in place of one, and the bond breaks afterwards", "lowest_path_found": [{"point": "the reactants' complex", "molecules": "Mo₂HO₇⁻ + HF₂⁻ + H₃O⁺ + 3 H₂O", "free_energy_at_25_C_kJ_per_mol": {"ωB97M-V": -1.2, "PBE0-D3(BJ)": -27.5, "r²SCAN-D4": -32.0, "LC-ωPBE-D3(BJ)": -3.9, "ωB97M-V in C-PCM": -19.9}, "energy_without_thermal_terms_by_ωB97M-V_kJ_per_mol": -93.6, "centre": "Mo6", "centre's_charge": 1.95, "centre's_neighbours": [{"atoms": "Mo6–O5", "group": "O(Mo), which leaves", "length_ang": 1.861, "bond_order": 0.82, "charge": -0.82, "hydrogen_bonds_accepted": 0}, {"atoms": "Mo6–O7", "group": "O", "length_ang": 1.713, "bond_order": 1.61, "charge": -0.67, "hydrogen_bonds_accepted": 1, "angle_from_the_leaving_atom": 109}, {"atoms": "Mo6–O8", "group": "O", "length_ang": 1.706, "bond_order": 1.68, "charge": -0.66, "hydrogen_bonds_accepted": 0, "angle_from_the_leaving_atom": 109}, {"atoms": "Mo6–O9", "group": "OH", "length_ang": 1.834, "bond_order": 0.98, "charge": -0.77, "hydrogen_bonds_accepted": 0, "angle_from_the_leaving_atom": 111}]}, {"point": "saddle 1", "what": "Between the two ends of its descents, Mo6–F11 forms.", "unstable_mode_per_cm": "82i", "that_mode_mostly_changes": ["Mo6–F11"], "free_energy_at_25_C_kJ_per_mol": {"ωB97M-V": 10.9, "PBE0-D3(BJ)": -8.3, "r²SCAN-D4": -16.5, "LC-ωPBE-D3(BJ)": 11.3, "ωB97M-V in C-PCM": -10.2}, "energy_without_thermal_terms_by_ωB97M-V_kJ_per_mol": -86.0, "centre": "Mo6", "centre's_charge": 1.94, "centre's_neighbours": [{"atoms": "Mo6–O5", "group": "O(Mo), which leaves", "length_ang": 1.848, "bond_order": 0.86, "charge": -0.82, "hydrogen_bonds_accepted": 0}, {"atoms": "Mo6–O7", "group": "O", "length_ang": 1.711, "bond_order": 1.61, "charge": -0.66, "hydrogen_bonds_accepted": 1, "angle_from_the_leaving_atom": 110}, {"atoms": "Mo6–O8", "group": "O", "length_ang": 1.698, "bond_order": 1.73, "charge": -0.62, "hydrogen_bonds_accepted": 0, "angle_from_the_leaving_atom": 109}, {"atoms": "Mo6–O9", "group": "OH", "length_ang": 1.874, "bond_order": 0.87, "charge": -0.78, "hydrogen_bonds_accepted": 0, "angle_from_the_leaving_atom": 113}, {"atoms": "Mo6–F11", "group": "F", "length_ang": 2.974, "bond_order": 0.04, "charge": -0.62, "hydrogen_bonds_accepted": 3, "angle_from_the_leaving_atom": 76}]}, {"point": "intermediate 1", "what": "an intermediate with the bond whole, and a new group other than water on the metal", "molecules": "Mo₂H₄O₈F⁻ + HF + 3 H₂O", "free_energy_at_25_C_kJ_per_mol": {"ωB97M-V": -32.6, "PBE0-D3(BJ)": -34.0, "r²SCAN-D4": -48.9, "LC-ωPBE-D3(BJ)": -31.3, "ωB97M-V in C-PCM": -74.7}, "energy_without_thermal_terms_by_ωB97M-V_kJ_per_mol": -126.9, "centre": "Mo6", "centre's_charge": 1.92, "centre's_neighbours": [{"atoms": "Mo6–O5", "group": "O(Mo), which leaves", "length_ang": 1.921, "bond_order": 0.68, "charge": -0.81, "hydrogen_bonds_accepted": 0}, {"atoms": "Mo6–O7", "group": "O", "length_ang": 1.704, "bond_order": 1.75, "charge": -0.6, "hydrogen_bonds_accepted": 0, "angle_from_the_leaving_atom": 99}, {"atoms": "Mo6–O8", "group": "O", "length_ang": 1.704, "bond_order": 1.74, "charge": -0.6, "hydrogen_bonds_accepted": 0, "angle_from_the_leaving_atom": 99}, {"atoms": "Mo6–O9", "group": "OH₂", "length_ang": 2.297, "bond_order": 0.22, "charge": -0.77, "hydrogen_bonds_accepted": 0, "angle_from_the_leaving_atom": 83}, {"atoms": "Mo6–F11", "group": "F", "length_ang": 1.929, "bond_order": 0.56, "charge": -0.58, "hydrogen_bonds_accepted": 0, "angle_from_the_leaving_atom": 154}, {"atoms": "Mo6–O15", "group": "OH₂", "length_ang": 2.301, "bond_order": 0.22, "charge": -0.78, "hydrogen_bonds_accepted": 0, "angle_from_the_leaving_atom": 82}]}, {"point": "saddle 2", "what": "Between the two ends of its descents, Mo6–F10 forms and H20 moves from F10 to O12.", "unstable_mode_per_cm": "77i", "that_mode_mostly_changes": ["Mo6–F10"], "free_energy_at_25_C_kJ_per_mol": {"ωB97M-V": -6.7, "PBE0-D3(BJ)": -13.4, "r²SCAN-D4": -28.1, "LC-ωPBE-D3(BJ)": -6.2, "ωB97M-V in C-PCM": -39.5}, "energy_without_thermal_terms_by_ωB97M-V_kJ_per_mol": -100.4, "centre": "Mo6", "centre's_charge": 1.94, "centre's_neighbours": [{"atoms": "Mo6–O5", "group": "O(Mo), which leaves", "length_ang": 1.89, "bond_order": 0.76, "charge": -0.83, "hydrogen_bonds_accepted": 0}, {"atoms": "Mo6–O7", "group": "O", "length_ang": 1.697, "bond_order": 1.75, "charge": -0.6, "hydrogen_bonds_accepted": 0, "angle_from_the_leaving_atom": 101}, {"atoms": "Mo6–O8", "group": "O", "length_ang": 1.703, "bond_order": 1.72, "charge": -0.62, "hydrogen_bonds_accepted": 0, "angle_from_the_leaving_atom": 99}, {"atoms": "Mo6–O9", "group": "OH₂", "length_ang": 2.147, "bond_order": 0.33, "charge": -0.75, "hydrogen_bonds_accepted": 0, "angle_from_the_leaving_atom": 80}, {"atoms": "Mo6–F10", "group": "FH", "length_ang": 3.233, "bond_order": 0, "charge": -0.57, "hydrogen_bonds_accepted": 1, "angle_from_the_leaving_atom": 89}, {"atoms": "Mo6–F11", "group": "F", "length_ang": 1.935, "bond_order": 0.55, "charge": -0.58, "hydrogen_bonds_accepted": 0, "angle_from_the_leaving_atom": 153}], "other_changing_bonds": [{"atoms": "F10–H20", "length_ang": 1.055, "bond_order": 0.5}, {"atoms": "O12–H20", "length_ang": 1.327, "bond_order": 0.32}]}, {"point": "intermediate 2", "what": "an intermediate with the bond whole, and a new group other than water on the metal", "molecules": "Mo₂H₅O₈F₂⁻ + 3 H₂O", "free_energy_at_25_C_kJ_per_mol": {"ωB97M-V": -34.2, "PBE0-D3(BJ)": -25.0, "r²SCAN-D4": -51.3, "LC-ωPBE-D3(BJ)": -29.1, "ωB97M-V in C-PCM": -78.4}, "energy_without_thermal_terms_by_ωB97M-V_kJ_per_mol": -138.0, "centre": "Mo6", "centre's_charge": 1.95, "centre's_neighbours": [{"atoms": "Mo6–O5", "group": "O(Mo), which leaves", "length_ang": 1.939, "bond_order": 0.66, "charge": -0.81, "hydrogen_bonds_accepted": 0}, {"atoms": "Mo6–O7", "group": "O", "length_ang": 1.719, "bond_order": 1.64, "charge": -0.64, "hydrogen_bonds_accepted": 1, "angle_from_the_leaving_atom": 97}, {"atoms": "Mo6–O8", "group": "O", "length_ang": 1.701, "bond_order": 1.75, "charge": -0.6, "hydrogen_bonds_accepted": 0, "angle_from_the_leaving_atom": 98}, {"atoms": "Mo6–O9", "group": "OH₂", "length_ang": 2.379, "bond_order": 0.18, "charge": -0.76, "hydrogen_bonds_accepted": 0, "angle_from_the_leaving_atom": 83}, {"atoms": "Mo6–F10", "group": "F", "length_ang": 2.052, "bond_order": 0.36, "charge": -0.65, "hydrogen_bonds_accepted": 1, "angle_from_the_leaving_atom": 83}, {"atoms": "Mo6–F11", "group": "F", "length_ang": 1.936, "bond_order": 0.55, "charge": -0.59, "hydrogen_bonds_accepted": 0, "angle_from_the_leaving_atom": 158}]}, {"point": "saddle 3", "what": "Between the two ends of its descents, H18 moves from O12 to O5.", "unstable_mode_per_cm": "699i", "that_mode_mostly_changes": ["O12–H18", "O5–H18"], "free_energy_at_25_C_kJ_per_mol": {"ωB97M-V": -26.2, "PBE0-D3(BJ)": -23.5, "r²SCAN-D4": -47.6, "LC-ωPBE-D3(BJ)": -25.4, "ωB97M-V in C-PCM": -55.8}, "energy_without_thermal_terms_by_ωB97M-V_kJ_per_mol": -115.2, "centre": "Mo6", "centre's_charge": 1.96, "centre's_neighbours": [{"atoms": "Mo6–O5", "group": "OH(Mo), which leaves", "length_ang": 2.241, "bond_order": 0.25, "charge": -0.86, "hydrogen_bonds_accepted": 0}, {"atoms": "Mo6–O7", "group": "O", "length_ang": 1.701, "bond_order": 1.76, "charge": -0.59, "hydrogen_bonds_accepted": 0, "angle_from_the_leaving_atom": 168}, {"atoms": "Mo6–O8", "group": "O", "length_ang": 1.697, "bond_order": 1.77, "charge": -0.59, "hydrogen_bonds_accepted": 0, "angle_from_the_leaving_atom": 88}, {"atoms": "Mo6–O9", "group": "OH₂", "length_ang": 2.325, "bond_order": 0.2, "charge": -0.76, "hydrogen_bonds_accepted": 0, "angle_from_the_leaving_atom": 80}, {"atoms": "Mo6–F10", "group": "F", "length_ang": 1.913, "bond_order": 0.58, "charge": -0.56, "hydrogen_bonds_accepted": 0, "angle_from_the_leaving_atom": 80}, {"atoms": "Mo6–F11", "group": "F", "length_ang": 1.913, "bond_order": 0.58, "charge": -0.56, "hydrogen_bonds_accepted": 0, "angle_from_the_leaving_atom": 81}], "other_changing_bonds": [{"atoms": "O5–H18", "length_ang": 1.174, "bond_order": 0.45}, {"atoms": "O12–H18", "length_ang": 1.251, "bond_order": 0.38}]}, {"point": "intermediate 3", "what": "an intermediate with the bond whole, and a new group other than water on the metal", "molecules": "Mo₂H₃O₇F₂⁻ + 4 H₂O", "free_energy_at_25_C_kJ_per_mol": {"ωB97M-V": -28.4, "PBE0-D3(BJ)": -20.3, "r²SCAN-D4": -39.9, "LC-ωPBE-D3(BJ)": -23.7, "ωB97M-V in C-PCM": -63.5}, "energy_without_thermal_terms_by_ωB97M-V_kJ_per_mol": -128.6, "centre": "Mo6", "centre's_charge": 1.96, "centre's_neighbours": [{"atoms": "Mo6–O5", "group": "OH(Mo), which leaves", "length_ang": 2.306, "bond_order": 0.21, "charge": -0.84, "hydrogen_bonds_accepted": 0}, {"atoms": "Mo6–O7", "group": "O", "length_ang": 1.697, "bond_order": 1.78, "charge": -0.58, "hydrogen_bonds_accepted": 0, "angle_from_the_leaving_atom": 168}, {"atoms": "Mo6–O8", "group": "O", "length_ang": 1.697, "bond_order": 1.77, "charge": -0.58, "hydrogen_bonds_accepted": 0, "angle_from_the_leaving_atom": 88}, {"atoms": "Mo6–O9", "group": "OH₂", "length_ang": 2.291, "bond_order": 0.23, "charge": -0.77, "hydrogen_bonds_accepted": 0, "angle_from_the_leaving_atom": 77}, {"atoms": "Mo6–F10", "group": "F", "length_ang": 1.913, "bond_order": 0.58, "charge": -0.56, "hydrogen_bonds_accepted": 0, "angle_from_the_leaving_atom": 79}, {"atoms": "Mo6–F11", "group": "F", "length_ang": 1.91, "bond_order": 0.59, "charge": -0.55, "hydrogen_bonds_accepted": 0, "angle_from_the_leaving_atom": 81}]}, {"point": "saddle 4", "what": "Between the two ends of its descents, Mo6–O5 breaks.", "unstable_mode_per_cm": "74i", "that_mode_mostly_changes": ["O5–Mo6"], "free_energy_at_25_C_kJ_per_mol": {"ωB97M-V": -7.1, "PBE0-D3(BJ)": -6.6, "r²SCAN-D4": -23.4, "LC-ωPBE-D3(BJ)": -5.1, "ωB97M-V in C-PCM": -40.9}, "energy_without_thermal_terms_by_ωB97M-V_kJ_per_mol": -106.0, "centre": "Mo6", "centre's_charge": 2.0, "centre's_neighbours": [{"atoms": "Mo6–O5", "group": "OH(Mo), which leaves", "length_ang": 3.156, "bond_order": 0, "charge": -0.82, "hydrogen_bonds_accepted": 1}, {"atoms": "Mo6–O7", "group": "O", "length_ang": 1.689, "bond_order": 1.79, "charge": -0.57, "hydrogen_bonds_accepted": 0, "angle_from_the_leaving_atom": 172}, {"atoms": "Mo6–O8", "group": "O", "length_ang": 1.701, "bond_order": 1.73, "charge": -0.6, "hydrogen_bonds_accepted": 0, "angle_from_the_leaving_atom": 65}, {"atoms": "Mo6–O9", "group": "OH₂", "length_ang": 2.104, "bond_order": 0.38, "charge": -0.75, "hydrogen_bonds_accepted": 0, "angle_from_the_leaving_atom": 74}, {"atoms": "Mo6–F10", "group": "F", "length_ang": 1.91, "bond_order": 0.59, "charge": -0.55, "hydrogen_bonds_accepted": 0, "angle_from_the_leaving_atom": 83}, {"atoms": "Mo6–F11", "group": "F", "length_ang": 1.91, "bond_order": 0.59, "charge": -0.56, "hydrogen_bonds_accepted": 0, "angle_from_the_leaving_atom": 81}]}, {"point": "the products' complex", "molecules": "MoH₄O₄F₂ + MoHO₄⁻ + 3 H₂O", "free_energy_at_25_C_kJ_per_mol": {"ωB97M-V": -35.4, "PBE0-D3(BJ)": -29.1, "r²SCAN-D4": -50.1, "LC-ωPBE-D3(BJ)": -31.3, "ωB97M-V in C-PCM": -76.0}, "energy_without_thermal_terms_by_ωB97M-V_kJ_per_mol": -129.2, "centre": "Mo6", "centre's_charge": 1.97, "centre's_neighbours": [{"atoms": "Mo6–O5", "group": "O(Mo), which leaves", "length_ang": 4.351, "bond_order": 0, "charge": -0.79, "hydrogen_bonds_accepted": 2}, {"atoms": "Mo6–O7", "group": "O", "length_ang": 1.697, "bond_order": 1.77, "charge": -0.59, "hydrogen_bonds_accepted": 0}, {"atoms": "Mo6–O8", "group": "O", "length_ang": 1.701, "bond_order": 1.75, "charge": -0.6, "hydrogen_bonds_accepted": 0}, {"atoms": "Mo6–O9", "group": "OH₂", "length_ang": 2.216, "bond_order": 0.27, "charge": -0.77, "hydrogen_bonds_accepted": 0}, {"atoms": "Mo6–F10", "group": "F", "length_ang": 1.913, "bond_order": 0.58, "charge": -0.56, "hydrogen_bonds_accepted": 0}, {"atoms": "Mo6–F11", "group": "F", "length_ang": 1.913, "bond_order": 0.58, "charge": -0.56, "hydrogen_bonds_accepted": 0}, {"atoms": "Mo6–O13", "group": "OH₂", "length_ang": 2.343, "bond_order": 0.19, "charge": -0.77, "hydrogen_bonds_accepted": 0}]}], "barrier": {"at_25_C_kJ_per_mol": {"ωB97M-V": 27.1, "PBE0-D3(BJ)": 27.5, "r²SCAN-D4": 28.0, "LC-ωPBE-D3(BJ)": 26.3, "ωB97M-V in C-PCM": 37.5}, "range_over_the_methods_kJ_per_mol": 11.2, "that_range_as_percent_of_ωB97M-V's_barrier": 41, "by_ωB97M-V_it_runs": "from intermediate 2 to saddle 4", "its_parts_by_ωB97M-V_kJ_per_mol": {"energy_in_a_vacuum": 8.0, "the_continuum": 23.9, "zero_point_energy": -3.8, "thermal_enthalpy": -0.9, "minus_T_times_entropy": -0.3}, "the_same_rise_by_the_structures'_B3LYP-D4_kJ_per_mol": 28.9}, "rates": [{"celsius": 25, "barrier_by_ωB97M-V_kJ_per_mol": 27.1, "log10_of_the_rate_per_second_with_1_mol_per_L_of_etchant": {"ωB97M-V": 8.1, "PBE0-D3(BJ)": 8.0, "r²SCAN-D4": 7.9, "LC-ωPBE-D3(BJ)": 8.2, "ωB97M-V in C-PCM": 6.2}}, {"celsius": 80, "barrier_by_ωB97M-V_kJ_per_mol": 27.4, "log10_of_the_rate_per_second_with_1_mol_per_L_of_etchant": {"ωB97M-V": 8.8, "PBE0-D3(BJ)": 8.6, "r²SCAN-D4": 8.7, "LC-ωPBE-D3(BJ)": 8.8, "ωB97M-V in C-PCM": 7.3}}], "another_path": {"mechanism": "binding first: the metal takes a new group, beside its waters or in place of one, and the bond breaks afterwards", "points": ["the reactants' complex", "saddle 1", "intermediate 1", "saddle 2", "intermediate 2", {"point": "saddle 5", "what": "Between the two ends of its descents, Mo6–O5 breaks.", "unstable_mode_per_cm": "39i", "that_mode_mostly_changes": ["O5–Mo6"], "free_energy_at_25_C_kJ_per_mol": {"ωB97M-V": -5.6, "PBE0-D3(BJ)": -3.6, "r²SCAN-D4": -19.9, "LC-ωPBE-D3(BJ)": -4.2, "ωB97M-V in C-PCM": -37.9}, "energy_without_thermal_terms_by_ωB97M-V_kJ_per_mol": -97.7, "centre": "Mo6", "centre's_charge": 1.99, "centre's_neighbours": [{"atoms": "Mo6–O5", "group": "O(Mo), which leaves", "length_ang": 3.174, "bond_order": 0.04, "charge": -0.77, "hydrogen_bonds_accepted": 1}, {"atoms": "Mo6–O7", "group": "O", "length_ang": 1.695, "bond_order": 1.77, "charge": -0.58, "hydrogen_bonds_accepted": 0, "angle_from_the_leaving_atom": 70}, {"atoms": "Mo6–O8", "group": "O", "length_ang": 1.687, "bond_order": 1.8, "charge": -0.56, "hydrogen_bonds_accepted": 0, "angle_from_the_leaving_atom": 173}, {"atoms": "Mo6–O9", "group": "OH₂", "length_ang": 2.132, "bond_order": 0.35, "charge": -0.75, "hydrogen_bonds_accepted": 0, "angle_from_the_leaving_atom": 72}, {"atoms": "Mo6–F10", "group": "F", "length_ang": 1.905, "bond_order": 0.6, "charge": -0.55, "hydrogen_bonds_accepted": 0, "angle_from_the_leaving_atom": 74}, {"atoms": "Mo6–F11", "group": "F", "length_ang": 1.923, "bond_order": 0.56, "charge": -0.55, "hydrogen_bonds_accepted": 1, "angle_from_the_leaving_atom": 88}]}, "the products' complex"], "barrier_at_25_C_kJ_per_mol": {"ωB97M-V": 28.5, "PBE0-D3(BJ)": 30.5, "r²SCAN-D4": 31.4, "LC-ωPBE-D3(BJ)": 27.1, "ωB97M-V in C-PCM": 40.5}}, "net_reaction": {"about": "That bond's reaction with the neutral reagent, between separate molecules in the continuum with no explicit water, each at 1 mol/L but for water, which is pure. Against eight measured equilibria, ωB97M-V's net reactions are 28 kJ/mol (109%) too favourable for the four in which HF replaces a borate's OH, and 6 (47%) off on average for the rest. Against the NBS tables (Wagman et al., J. Phys. Chem. Ref. Data 11, Suppl. 2, 1982), ωB97M-V in SMD hydrates a lone HF 14 kJ/mol (43%) too weakly, and a water 4 kJ/mol (16%) too strongly, which by itself makes the side with HF too high.", "smiles": "F + [O]=[Mo](=[O])([OH])[O][Mo](=[O])(=[O])[OH] >> [O]=[Mo](=[O])([OH])[F] + [O]=[Mo](=[O])([OH])[OH]", "free_energy_at_25_C_kJ_per_mol": {"ωB97M-V": -15.1, "PBE0-D3(BJ)": -8.4, "r²SCAN-D4": -15.9, "LC-ωPBE-D3(BJ)": -12.6, "CCSD(T)": 0.5, "ωB97M-V in C-PCM": -13.3}, "energy_without_thermal_terms_by_ωB97M-V_kJ_per_mol": -7.0}, "other_saddles_or_held_points": {"about": "These are the structures' own B3LYP-D4 energies, with no thermal terms, above the reactants' complex. None is on the paths above.", "list": [{"between": ["the products' complex", "intermediate 1"], "is_a_saddle": true, "energy_kJ_per_mol": 28.2, "changing_bonds_ang": ["O–Mo 3.35"]}]}, "starts_in_the_search": 9258, "series": ["MO₂(OH)–OMO₂OH, in which what changes is the element M", "MoO₂(OH)–OMoO₂OH with each etchant"], "structures_ang": {"the separate cluster": ["O 0.013 0.832 -2.370", "Mo 0.244 -0.690 -1.662", "O 1.974 -1.318 -1.981", "O -0.847 -1.778 -2.377", "O -0.124 -0.597 0.179", "Mo -0.273 0.577 1.640", "O 0.750 1.913 1.423", "O 0.221 -0.248 3.037", "O -2.016 1.222 1.820", "H 2.702 -0.685 -2.125", "H -2.645 0.774 2.417"], "the reactants' complex": ["O 3.128 1.815 -2.406", "Mo 1.965 1.142 -1.328", "O 2.787 0.435 0.023", "O 1.056 -0.106 -2.163", "O 0.801 2.529 -0.722", "Mo -0.709 2.896 0.301", "O -2.111 2.546 -0.619", "O -0.723 4.552 0.710", "O -0.702 1.916 1.851", "F 0.229 -1.566 3.175", "F -1.508 -0.416 2.116", "O 2.019 -1.972 1.141", "O -1.806 0.179 -2.191", "O 0.489 -2.320 -0.865", "O -1.859 -1.697 -0.206", "H 2.355 -1.084 0.874", "H -1.069 0.958 1.934", "H -0.546 -1.065 2.725", "H 1.444 -1.814 1.921", "H 1.098 -2.246 -0.029", "H -1.978 1.025 -1.733", "H -0.832 0.146 -2.279", "H 0.733 -1.521 -1.431", "H -0.495 -2.123 -0.550", "H -1.787 -1.209 0.650", "H -1.979 -0.997 -0.899"], "saddle 1": ["O 1.581 0.062 -1.939", "Mo 2.124 0.988 -0.558", "O 2.962 2.390 -1.109", "O 3.197 0.019 0.399", "O 0.617 1.484 0.518", "Mo -0.900 2.521 0.711", "O -1.910 2.325 -0.656", "O -0.448 4.157 0.779", "O -1.835 2.181 2.299", "F -0.275 -1.179 2.772", "F -1.834 -0.242 1.292", "O 1.850 -2.274 1.383", "O -1.131 0.437 -2.599", "O 0.658 -2.452 -1.060", "O -1.652 -1.425 -0.911", "H 2.403 -1.503 1.132", "H -2.181 1.258 2.258", "H -0.951 -0.772 2.124", "H 1.132 -1.893 1.930", "H 1.077 -2.478 -0.159", "H -1.399 1.222 -2.079", "H -0.154 0.399 -2.503", "H 1.079 -1.672 -1.486", "H -0.730 -1.915 -0.910", "H -1.748 -0.952 -0.013", "H -1.530 -0.687 -1.617"], "intermediate 1": ["O 0.432 -1.107 -3.647", "Mo 0.238 -0.120 -2.248", "O 1.847 0.339 -1.635", "O -0.654 1.305 -2.676", "O -0.683 -1.070 -0.952", "Mo -1.456 -1.733 0.677", "O -3.092 -1.739 0.203", "O -0.962 -3.359 0.553", "O 0.630 -1.260 1.513", "F 2.336 2.214 -0.202", "F -1.758 -1.712 2.582", "O 2.744 -1.806 -0.073", "O 0.755 1.438 1.886", "O -2.735 1.878 -0.940", "O -1.701 0.512 1.119", "H 2.567 -1.085 -0.718", "H 0.784 -0.310 1.733", "H 1.351 1.826 1.210", "H 2.651 -2.624 -0.585", "H 2.135 1.432 -0.824", "H 1.390 -1.525 0.927", "H 0.960 1.881 2.723", "H -2.791 2.832 -0.774", "H -2.025 1.775 -1.614", "H -0.879 0.979 1.397", "H -2.085 1.038 0.364"], "saddle 2": ["O 1.316 -3.271 -0.486", "Mo 2.127 -2.450 0.824", "O 2.770 -3.614 1.930", "O 3.427 -1.482 0.174", "O 0.908 -1.308 1.693", "Mo -0.655 -0.378 2.206", "O -0.323 -0.063 3.840", "O -1.751 -1.681 2.173", "O 0.246 1.067 0.899", "F -1.793 -0.774 -0.794", "F -2.021 0.967 1.939", "O 0.187 -1.278 -2.016", "O -0.997 3.099 -0.186", "O 1.996 0.522 -1.052", "O -2.963 1.621 -1.326", "H 0.845 -0.570 -1.801", "H 0.941 0.834 0.223", "H -1.763 2.653 -0.633", "H 0.566 -2.088 -1.594", "H -0.916 -0.993 -1.337", "H -0.271 1.856 0.538", "H -1.392 3.701 0.463", "H 2.438 1.264 -1.493", "H 2.702 -0.077 -0.712", "H -3.056 1.713 -2.286", "H -2.569 0.730 -1.190"], "intermediate 2": ["O -0.373 0.576 -2.348", "Mo -0.555 1.634 -1.009", "O 1.220 1.887 -0.490", "O -1.254 3.055 -1.660", "O -1.732 0.695 0.079", "Mo -2.013 -0.575 1.516", "O -1.842 -2.000 0.569", "O -3.695 -0.388 1.687", "O 0.365 -0.604 1.552", "F -1.456 1.019 2.682", "F -1.687 -1.486 3.194", "O -0.572 -2.201 -1.912", "O 1.654 -1.963 -0.413", "O 2.997 0.194 -1.365", "O -0.703 3.012 1.132", "H -0.558 -1.258 -2.176", "H 0.833 -1.129 0.852", "H 2.084 -2.805 -0.201", "H -1.137 -2.212 -1.110", "H 2.584 -0.661 -1.082", "H 0.764 0.280 1.521", "H 0.899 -2.176 -1.025", "H 1.924 1.257 -0.866", "H 3.024 0.159 -2.333", "H 0.172 3.344 1.386", "H -0.943 2.346 1.822"], "saddle 3": ["O -1.221 0.609 1.782", "Mo 0.139 1.421 1.019", "O 1.445 1.569 2.146", "O -0.365 2.990 0.457", "O 0.692 0.374 -0.450", "Mo 2.265 -1.185 -0.790", "O 3.435 -2.416 -0.691", "O 2.158 -0.863 -2.453", "O 2.097 -1.284 1.527", "F 0.729 -2.306 -0.582", "F 3.389 0.263 -0.244", "O -1.116 0.228 -2.055", "O -2.828 -0.624 -0.170", "O -0.310 -1.909 2.542", "O -1.643 2.856 -2.032", "H -1.359 1.191 -2.172", "H 2.253 -0.419 1.950", "H -0.142 0.285 -1.272", "H -1.827 -0.148 -1.462", "H -0.755 -1.057 2.325", "H 1.213 -1.583 1.887", "H -2.329 -0.230 0.583", "H -2.797 -1.581 -0.018", "H -0.782 -2.577 2.020", "H -1.200 3.018 -1.168", "H -1.140 3.377 -2.677"], "intermediate 3": ["O -2.509 -1.893 1.038", "Mo -1.734 -1.699 -0.502", "O -2.753 -2.286 -1.767", "O -0.239 -2.596 -0.501", "O -1.375 0.184 -0.768", "Mo -0.307 1.293 -2.486", "O 0.679 2.246 -3.485", "O -1.426 0.585 -3.548", "O 0.886 1.945 -0.642", "F -1.405 2.688 -1.772", "F 0.878 -0.193 -2.301", "O 1.562 -1.645 1.341", "O 2.922 0.423 0.156", "O -0.576 -0.684 2.863", "O -0.906 1.557 1.419", "H 2.107 -2.357 1.708", "H 0.349 1.981 0.182", "H -1.324 0.712 0.089", "H 0.980 -2.074 0.667", "H 0.236 -1.037 2.431", "H 1.675 1.374 -0.406", "H 3.449 0.064 -0.574", "H 2.483 -0.363 0.568", "H -1.299 -1.176 2.424", "H -0.776 0.806 2.064", "H -1.578 2.144 1.799"], "saddle 4": ["O -2.012 2.046 0.163", "Mo -2.415 0.407 -0.268", "O -3.976 0.391 -1.005", "O -2.422 -0.586 1.164", "O -1.087 -0.318 -1.447", "Mo 1.682 1.005 -2.186", "O 3.099 1.677 -2.814", "O 0.624 0.768 -3.497", "O 1.734 0.714 -0.104", "F 0.845 2.590 -1.526", "F 2.239 -0.816 -2.029", "O 1.490 -1.564 1.080", "O -0.122 -2.804 -0.760", "O 0.345 2.060 1.626", "O -0.282 -0.362 2.850", "H 0.894 -1.259 1.802", "H 1.691 -0.224 0.305", "H -1.109 -0.091 -2.394", "H 0.914 -2.100 0.481", "H 0.159 1.302 2.227", "H 1.207 1.317 0.525", "H -0.861 -3.312 -0.391", "H -0.523 -1.958 -1.066", "H -0.508 2.189 1.151", "H -1.123 -0.481 2.344", "H -0.484 -0.591 3.769"], "the products' complex": ["O -3.405 -1.243 0.594", "Mo -2.330 -0.437 -0.720", "O -1.942 1.204 -0.265", "O -3.203 -0.433 -2.210", "O -0.822 -1.323 -0.899", "Mo 1.806 1.921 -2.125", "O 1.845 3.614 -2.232", "O 2.685 1.393 -3.482", "O 0.648 1.869 -0.236", "F 0.035 1.669 -2.803", "F 3.180 1.688 -0.814", "O 0.307 -1.837 1.564", "O 1.551 -0.369 -1.696", "O 1.605 0.554 1.851", "O -2.118 -1.732 2.868", "H 0.833 -2.651 1.575", "H 1.025 1.383 0.556", "H 1.797 -0.921 -2.454", "H -0.036 -1.747 0.642", "H 1.315 0.950 2.686", "H -0.322 1.650 -0.269", "H -2.977 -1.411 1.490", "H 0.663 -0.703 -1.396", "H 1.170 -0.334 1.818", "H -1.201 -1.793 2.503", "H -2.107 -0.961 3.455"], "saddle 5": ["O -2.727 2.771 -0.234", "Mo -1.722 1.373 -0.041", "O -2.695 0.042 0.511", "O -0.318 1.714 1.203", "O -0.967 0.973 -1.562", "Mo 2.193 0.869 -1.842", "O 1.495 1.159 -3.359", "O 3.861 1.026 -2.046", "O 1.707 0.358 0.171", "F 1.782 2.559 -1.066", "F 2.043 -1.047 -1.922", "O -1.454 -2.422 -0.050", "O 1.032 -2.023 0.923", "O -0.655 1.131 3.773", "O -0.706 -1.570 -2.587", "H -1.954 -1.620 0.217", "H 1.463 -0.598 0.427", "H -0.842 -0.638 -2.296", "H -0.465 1.508 2.174", "H -0.739 0.170 3.878", "H 1.034 0.942 0.629", "H 0.998 -2.052 1.892", "H 0.098 -2.195 0.618", "H -1.490 1.488 4.117", "H -1.231 -2.243 -0.995", "H 0.260 -1.673 -2.536"]}, "run_times": ["search by a learned potential (OrbMol-v2) plus a model of solvation (26 atoms): 492 s on 32 vCPUs (AMD EPYC).", "convergence of saddles, with the descents to their ends, by B3LYP-D4 in C-PCM water, in PySCF, 9 runs (26 atoms): 562 to 2,163 s each on 16 vCPUs (AMD EPYC, Intel Xeon).", "relaxation of the lowest candidates by B3LYP-D4 in C-PCM water, in PySCF, 9 runs (26 atoms): 174 to 940 s each on 16 vCPUs (AMD EPYC, Intel Xeon).", "search by a learned potential (OrbMol-v2) plus a model of solvation, 5 runs (11 to 26 atoms): 103 to 1,695 s each on 16 vCPUs (AMD EPYC, Intel Xeon).", "vibrations by B3LYP-D4 in C-PCM water, in PySCF, 14 runs (26 atoms): 709 to 1,866 s each on 32 vCPUs (AMD EPYC, Intel Xeon).", "def2-TZVPD single points in PySCF, in four functionals in SMD water, and in ωB97M-V also in C-PCM and a vacuum, 18 runs (26 atoms): 989 to 1,429 s each on 8 vCPUs (AMD EPYC, Intel Xeon).", "relaxation of the lowest candidates by B3LYP-D4 in C-PCM water, in PySCF (11 atoms): 548 s on 8 vCPUs (Intel Xeon).", "vibrations by B3LYP-D4 in C-PCM water, in PySCF (11 atoms): 165 s on 16 vCPUs (AMD EPYC).", "relaxation of the lowest candidates by B3LYP-D4 in C-PCM water, in PySCF, 5 runs (2 to 15 atoms): 12 to 178 s each on 4 vCPUs (AMD EPYC, Intel Xeon).", "vibrations by B3LYP-D4 in C-PCM water, in PySCF, 5 runs (2 to 15 atoms): 7 to 337 s each on 4 vCPUs (AMD EPYC, Intel Xeon).", "def2-TZVPD single points in PySCF, in four functionals in SMD water, and in ωB97M-V also in C-PCM and a vacuum, 6 runs (2 to 15 atoms): 11 to 608 s each on 4 vCPUs (AMD EPYC, Intel Xeon).", "search by a learned potential (OrbMol-v2) plus a model of solvation, 3 runs (2 to 7 atoms): 11 to 157 s each on 4 vCPUs (AMD EPYC)."]}